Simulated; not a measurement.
{"formula": "TiO2", "space_group": "P2_1/c", "property": "point defect", "of": {"defect": "Cl on O's site", "site": ["O", "4e", 0.4365, 0.1777, 0.6477]}, "method": {"name": "r²SCAN supercell at one k-point, searched from several starting structures in PBEsol, relaxed in VASP, given its energies by single points in our DFT code, corrected for its size, and set against HSE06's band edges", "program": "VASP 6.6.1 for the supercells' structures, with our DFT code for their energies, our DFT code for the band edges and the permittivity, and pydefect 0.10.1 for the correction", "known_error": "Twenty donors' levels were 0.15 eV from measured ones on average, but the seven deeper than 0.1 eV were 0.4 off and the worst 1.4; formation energies were 0.5 eV off for Schottky and Frenkel pairs, nearly all in halides, and a like calculation of neutral oxygen vacancies was 0.8 eV off. All those tests but the oxygen vacancies' had VASP's energies for the supercells, and not our DFT code's. The cells weren't relaxed again in our DFT code, which would usually change the energies only slightly."}, "notes": ["Charges from +1 to −1 were calculated, in a supercell of 96 atoms whose images lie 10.1 Å apart. There, at one mean-value k-point, away from Γ, VASP relaxed eleven defect structures with PBEsol, and then, with r²SCAN, the best at each charge that the defect held. A relaxation stops, often at its first step in the second functional, once it is predicted to gain under 4 meV more in the first or 8 meV in the second, and that gain is counted. One that runs out of steps may have up to 50 meV left. The size correction (after Kumagai and Oba) uses a static permittivity of 21 to 30 by axis. Of two sites it is on the one that is lowest at a charge of +1, by 0.34 eV in PBEsol. Its other charges were started only there, and on another site its levels may differ.", "Only the nearest neighbours are listed, so longer bonds may be left out. In such a compound of Ti, HSE06's gap may be too wide as well as too narrow, and the levels' depths err with it. The edges' error also passes into the formation energies of charged states, and of those with a shallow or localised carrier.", "The remaining notes are on the crystal's structure and ground state.", "The gap in r²SCAN is typically 20 to 30% too narrow, by our tests."], "caution": "Some of these results are doubtful; see the notes after them.", "structure": {"cell": {"a": 4.804, "b": 4.866, "c": 5.04, "beta": 99.87}, "sites": [["Ti", "4e", 0.223, 0.0545, 0.2855], ["O", "4e", 0.0537, 0.742, 0.5366], ["O", "4e", 0.4365, 0.1777, 0.6477]], "relaxed_in": "r²SCAN", "starting_structure": "a calculated one from the Materials Project"}, "values": {"host_band_gap_eV": 3.84, "stable_charges": [1, 0], "further_charges_may_be_stable": true, "transition_levels": [{"charges": "+1/0", "above_valence_band_eV": null, "below_conduction_band_eV": null}], "formation_energy_with_fermi_level_at_valence_band_top_eV": {"+1": -0.15, "0": null}, "formation_energy_with_fermi_level_in_mid_gap_eV": 1.77, "growth_for_these_energies": {"favours_the_defect": "most", "chemical_potentials_from_elements_at_0_K_eV": {"Cl": -1.34, "O": -3.0}, "in_equilibrium_with": ["solid Ti₉O₁₇ from the Materials Project", "solid TiCl₄ from the Materials Project"]}, "unpaired_electrons": {"+1": 0, "0": 1}}, "ground_state": {"method": "r²SCAN", "program": "our DFT code", "energy_above_hull_meV_per_atom": 41, "magnetic_order": "none"}, "notes_on_the_results": {"notes": ["Aligned by the mean electrostatic potential, HSE06's valence-band top lies 0.60 eV below r²SCAN's, and its conduction-band bottom 0.56 eV above r²SCAN's, whose gap is 2.68 eV with the supercell's settings. Unless it is said below, a deep level stays put while those edges move, so its depth changes by that edge's shift.", "The formation energies and levels are from single points in our DFT code with r²SCAN, at the same k-point, on the structures that VASP relaxed: the perfect cell's and the defect's at a charge of +1, and also as the trapped electron distorts it. The elements' energies are our DFT code's too, as the chemical potentials are. The structures, the spins, the orbitals that decide which states count and the relaxation that follows a capture are VASP's. So are r²SCAN's own gap and band edges above.", "It isn't known whether the defect can turn negative.", "At a charge of +1, it has 3 Ti at 2.23 to 2.33 Å and 6 O at 2.49 to 2.71 Å, where O had 3 Ti at 1.86 to 2.03 Å and 6 O at 2.41 to 2.70 Å. At a charge of 0 the defect has the localised electron. 48% of its orbital is on one Ti, with 13% in all on two more Ti nearby. The first Ti's 6 bonds to O, of 1.90 to 2.27 Å, change by between −0.01 and +0.11 Å, and its bond to Cl, of 2.23 Å, hardly changes.", "The following capture's numbers are only for information, and aren't settled, since the energy of one of its two charges isn't. At a charge of 0 the defect can capture a hole from the valence-band top, which frees 3.47 eV. The atoms then move, by 0.8 amu^½ Å in mass-weighted distance, and give 0.33 eV to phonons, so the emission peaks at 3.14 eV. Of that relaxation, 0.18 eV is the correction for the cell's size, mostly for the ions' polarisation beyond it. The motion and its forces are only those within the cell. By the forces that set off that motion, the phonons' mean energy is 81 meV, and so the Huang–Rhys factor is 4.0. That makes the band 0.38 eV wide at half its height in the cold, and 0.40 eV at 300 K. The two states' parabolas cross 7.6 eV up, which is the classical barrier to capture without light. Any error in HSE06's gap passes into these energies.", "At a charge of −1 the extra electrons spread widely from each of the search's usual starting structures that settled in PBEsol, whose conduction band lies too low. So four distorted starting structures were relaxed again at a k-point where that band lies 0.09 eV higher. None gave a settled structure with those electrons localised in the gap. A DX centre isn't ruled out.", "At a charge of 0 the electron is loosely trapped. In our tests such ones came out up to 1.1 eV deeper than in HSE06, so that charge's energy and levels aren't settled.", "These numbers aren't settled, and are only for information. With the Fermi level at the valence-band top, the formation energy came out at 3.32 eV at a charge of 0. A localised carrier's energy is from an orbital of the distorted cell without it, and moves with its band edge from r²SCAN to HSE06. Counted from the valence-band top, the runs put the level (+1/0) at 3.47 eV.", "Cl₂ and O₂ are taken as no richer than at 1000 K and 1 bar, and all else is at 0 K. With the Fermi level less than 0.15 eV above the valence-band top its energy is below zero, so it would form until it had pushed the Fermi level back. The supercell's shape and volume were held, and the strain around this Cl reaches its images, so the formation energies may be too high or too low.", "The remaining notes are on the crystal's structure and ground state.", "The crystal lies 41 meV per atom above another structure of this formula, a measured one (COD 7206075) in space group I4_1/amd.", "Another structure of this formula, a measured one (COD 9001681) in space group P4_2/mnm, lies 27 meV per atom below the crystal."]}, "run_times": {"this_property": ["Our DFT code, r²SCAN single point (12 atoms, 90 k-points): 7 s on 4 vCPUs (AMD EPYC).", "Our DFT code, HSE06 single point with band energies (12 atoms, 90 k-points, bands at 5 k-points): 59 s on 16 vCPUs (AMD EPYC).", "Our DFT code, r²SCAN single point with band energies (12 atoms, 160 k-points, bands at 4 k-points): 10 s on 4 vCPUs (AMD EPYC).", "Our DFT code, r²SCAN DFPT Γ-point phonons, permittivity and Born charges with their ground state (12 atoms, 126 k-points, further k-points of its own for the field's response): 22 s on 16 vCPUs (AMD EPYC).", "pydefect, finite-size charge corrections, 17 runs: 2 to 4 s each on 4 vCPUs (AMD EPYC), summing to 45 s.", "Our DFT code, r²SCAN single point, 3 runs (96 atoms, 1 k-point): from 25 s (charged cell) to 1.7 min on 4 vCPUs (Intel Xeon), summing to 2.6 min.", "Our DFT code, r²SCAN single point with band energies (12 atoms, 160 k-points, bands at 18 k-points): 14 s on 4 vCPUs (Intel Xeon).", "Its runs, timed or not, include those on the perfect crystal, and any on an element, but not those behind its hull of competing phases."]}}